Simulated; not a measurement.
{"formula": "Ca2Y3Pt4", "space_group": "P2_1/c", "property": "orbital make-up of the electronic states", "method": {"name": "r²SCAN, with Löwdin's projections of the states", "program": "our DFT code", "known_error": "In our tests on 61 crystals, our DFT code and VASP agreed within 0.05 eV on a centre and 1 point on a share nine times in ten, but another choice of orbitals often changes a share by 10 to 60% of itself, and typically moves a centre by 0.1 eV, or by 0.3 for an early metal's d and 0.7 for a metal's p."}, "notes": ["Our DFT code projects the states on free atoms' orbitals, made orthogonal by Löwdin's method, and our own script averages over energy, so counts and shares are approximate.", "A shell's centre is the mean energy of the middle 80% of its filled states, over all its element's atoms, and its marks are the means around their 10% and 90% points. Its count includes its share of the bonds, so a formally empty shell has one too.", "Energies are from the Fermi level, and states are counted down to −12 eV, or −17 for Y 4d. A shell may have gaps between its marks, so its centre is a mean and needn't be a level. Weight in a distant band can pull a mark far out, and the centre too.", "Densities of states are of both spins, and are converged to about 5%, except beside narrow peaks and in dips. Those at the Fermi level are averaged over about 0.1 eV, so beside a steep edge they take in its tail.", "The rest of the states lies in shells that aren't named, such as most elements' outer s, or in no orbital, as between the atoms. Most metals' empty p shells aren't projected on, so their neighbours' counts and shares take in part of that weight.", "The empty d shell of Ca is projected on for the shares, and not for the counts.", "The d shells of Ca and Y are wide enough to take in part of the neighbours' states, so their weight in the filled states and at the Fermi level can be too high.", "These states are calculated without spin–orbit coupling, which would split Pt 5d."], "structure": {"cell": {"a": 7.738, "b": 7.677, "c": 7.597, "beta": 109.85}, "sites": [["Ca", "4e", 0.3042, 0.1764, 0.4236], ["Y", "2a", 0, 0, 0], ["Y", "4e", 0.2597, 0.6672, 0.25], ["Pt", "4e", 0.0031, 0.6306, 0.8713], ["Pt", "4e", 0.4065, 0.537, 0.6305]], "relaxed_in": "r²SCAN", "starting_structure": "a calculated one from the Alexandria database"}, "values": {"filled_shells": {"Y 4d": {"electrons_per_atom": 2.1, "centre_eV": -2.76, "lower_mark_eV": -4.6, "upper_mark_eV": -0.4}, "Pt 5d": {"electrons_per_atom": 9.2, "centre_eV": -3.37, "lower_mark_eV": -4.3, "upper_mark_eV": -2.4}}, "states_at_the_fermi_level_per_eV_per_atom": 0.53, "mean_states_per_eV_per_atom_in_ranges_from_the_fermi_level": {"−1.5 to 0 eV": 0.37, "−0.3 to 0 eV": 0.45, "0 to 0.3 eV": 0.57, "0 to 1.5 eV": 0.81}, "shares_at_the_fermi_level_percent": {"Y 4d": 46, "Ca 3d": 10, "Pt 5d": 10, "the rest": 33}, "states_at_the_fermi_level_per_eV_per_atom_of_its_element": {"Ca 3d": 0.25, "Y 4d": 0.73, "Pt 5d": 0.12}}, "ground_state": {"method": "r²SCAN", "program": "our DFT code", "energy_above_hull_meV_per_atom": 23, "magnetic_order": "none"}, "notes_on_the_results": {"notes": ["Within 1.5 eV of the Fermi level the density of states, per eV and atom and averaged over about 0.1 eV, is highest (1.00) at +1.25 eV. Within 1.5 eV of the Fermi level it is lowest (0.100) at the lower end of that range."]}, "run_times": {"this_property": ["Our DFT code, r²SCAN single point with density of states, 2 runs (18 atoms, 5×5×5 k-mesh, 9×9×9 k-mesh for the density of states): 2.1 to 2.6 min each on 16 vCPUs (Intel Xeon).", "Of these, the runs added for the analysis of the shells (methods run: r²SCAN) used 34 vCPU-minutes.", "Of these, the runs added for the analysis of the Fermi level (methods run: r²SCAN) used 41 vCPU-minutes.", "A calculation may also rest on runs that weren't added for it."]}}